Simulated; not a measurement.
{"formula": "MnPtSe4", "space_group": "C2/m", "property": "one free layer's structure and bands, and the energy to peel it off the crystal", "method": {"name": "r²SCAN+rVV10, with HSE06 for the gap that is marked so", "program": "dft", "known_error": "Layers with moments or a Hubbard U are all but untested against measurement, and in our tests of r²SCAN+rVV10 on others its exfoliation energies lay within the wide scatter of measurements for three crystals and 35% under the one measurement for a fourth, the gaps of 11 monolayers were on average a fifth narrower than tunnelling spectra give on a substrate (which itself narrows them), and the ionisation energies of three dichalcogenides were within 0.15 eV of the usual values on a substrate, so that with the narrow gaps their affinities came out 0.4 to 0.6 eV too large, while wide-gap BN's ionisation energy was 1.5 eV too small. Those tests were all without HSE06."}, "notes": ["Those differ slightly, which adds to the error of any difference between the runs, and can by itself fail a check.", "The gap is called direct or indirect in the zone of the layer's magnetic cell.", "Here k is in the reciprocal vectors of the layer's cell.", "The layer's other figures leave out spin–orbit coupling.", "The free layer keeps the order of spins that it has within the crystal, and no other was tried.", "The shortest contact between the crystal's layers is Se–Se.", "The layer was relaxed with about 14 Å of vacuum between its images, keeping its symmetry, and wasn't tested for distortions or unstable vibrations. Its cell is converged to about 0.3% by its stress, with any steps made between relaxations in fixed cells.", "The space group and the ground state are the bulk crystal's, as are the sizes of the errors in the later notes, though their warnings about the method hold for the layer too.", "The remaining notes are on the crystal's structure and ground state.", "Without a U, r²SCAN+rVV10 can turn an insulating sulfide or selenide with moments into a metal, as r²SCAN did GaV₄S₈ in our tests, though most such metals had no gap in HSE06 either.", "r²SCAN+rVV10 can give a metal moments that are too large, or that the real one lacks, and can choose the wrong order."], "caution": "Some of these results are doubtful; see the notes after them.", "structure": {"free_layer": {"layer_group_in_its_standard_setting": "p2/m11", "cell": {"a": 3.615, "b": 12.438, "gamma": 90.0}, "columns": ["element", "x", "y", "height_Å", "moment_within_its_sphere_μB"], "atoms": [["Mn", 0.0, 0.0, 0.0, -3.23], ["Mn", 0.0, 0.5, 0.0, 3.23], ["Pt", 0.5, 0.25, 0.0, 0.0], ["Pt", 0.5, 0.75, 0.0, 0.0], ["Se", 0.5, 0.0815, -1.381, 0.13], ["Se", 0.5, 0.5815, -1.381, -0.13], ["Se", 0.0, 0.3341, -1.375, -0.09], ["Se", 0.0, 0.8341, -1.375, 0.09], ["Se", 0.0, 0.1659, 1.375, 0.09], ["Se", 0.0, 0.6659, 1.375, -0.09], ["Se", 0.5, 0.4185, 1.381, -0.13], ["Se", 0.5, 0.9185, 1.381, 0.13]], "relaxed_in": "r²SCAN+rVV10"}, "bulk_crystal": {"cell": {"a": 12.758, "b": 3.653, "c": 6.301, "beta": 119.75}, "sites": [["Mn", "2a", 0, 0, 0], ["Pt", "2d", 0, 0.5, 0.5], ["Se", "4i", 0.1217, 0, 0.4539], ["Se", "4i", 0.3768, 0, 0.0399]], "relaxed_in": "r²SCAN+rVV10", "starting_structure": "a calculated one from the Alexandria database"}}, "values": {"exfoliation_energy_meV_per_Å2": 20.5, "exfoliation_energy_meV_per_atom": 78, "layer_band_gap_eV": 0.72, "layer_gap_is_direct": false, "layer_least_direct_gap_eV": 0.85, "layer_valence_top_at": "Γ", "layer_conduction_bottom_at": "a point near k = (0.23, 0.49)", "layer_band_gap_hse06_eV": 0.84, "layer_band_gap_with_spin_orbit_eV": 0.57, "layer_ionisation_energy_eV": 5.59, "layer_electron_affinity_eV": 4.86, "layer_magnetic_order": "antiferromagnetic", "layer_thickness_between_outermost_nuclei_Å": 2.76, "layer_strain_when_freed_percent": {"least": -1.3, "greatest": -1.0}, "layer_spacing_in_the_crystal_Å": 5.54, "shortest_contact_between_layers_Å": 3.51}, "ground_state": {"method": "r²SCAN+rVV10", "program": "dft", "energy_above_hull_meV_per_atom": 26, "magnetic_order": "antiferromagnetic"}, "notes_on_the_results": {"notes": ["Where the edges lie is less sure than the gap, since other valleys may come close.", "In HSE06, by the DFT code, at the same positions and without spin–orbit coupling, the layer's gap is 0.84 eV. The crystal's gap in HSE06 is zero.", "In the DFT code's r²SCAN+rVV10, the layer's gap is 0.57 eV with spin–orbit coupling and 0.72 eV without. The run with the coupling was started with the spins along the layer's normal.", "The cell given is the layer's magnetic one, with 2 times the area of its chemical cell.", "r²SCAN can give a metal moments that the real one lacks, so the layer's may be false, and so may the gap that it has with them."]}, "run_times": {"this_property": ["r²SCAN+rVV10 single point, 11 runs (12 atoms, spin-polarised): from 15 s (27 k-points, cell with vacuum) to 3.1 min (900 k-points) on 16 vCPUs (AMD EPYC), summing to 18 min.", "r²SCAN+rVV10 relaxation in a fixed cell, 4 runs (12 atoms, 75 k-points, spin-polarised, cell with vacuum, 4 steps): 38 to 50 s each on 16 vCPUs (AMD EPYC), summing to 2.9 min.", "r²SCAN+rVV10 single point with band energies, 7 runs (12 atoms, spin-polarised, cell with vacuum): from 16 s (20 k-points, bands at 13 k-points) to 98 s (27 k-points, bands at 77 k-points) on 16 vCPUs (AMD EPYC), summing to 4.4 min.", "HSE06 single point with band energies (12 atoms, 10 k-points, bands at 5 k-points, spin-polarised, cell with vacuum): 67 s on 32 vCPUs (AMD EPYC).", "PBEsol+U single point, 12 runs (12 atoms, spin-polarised): from 9 s (15 k-points) to 29 s (4 k-points, cell with vacuum) on 4 vCPUs (AMD EPYC), summing to 3.0 min.", "PBEsol+U search for the lowest filling of the orbitals, 2 runs (12 atoms, spin-polarised, light settings): 13 s (4 k-points, cell with vacuum) and 18 s (15 k-points) on 4 vCPUs (AMD EPYC).", "HSE06 single point with band energies, 2 runs (12 atoms, spin-polarised): 8.8 min (10 k-points, bands at 5 k-points, cell with vacuum) and 9.1 min (100 k-points, bands at 7 k-points) on 32 vCPUs.", "HSE06 single point with band energies (12 atoms, 100 k-points, bands at 7 k-points, spin-polarised): 18 min on 16 vCPUs (AMD EPYC).", "r²SCAN+rVV10+SOC single point with band energies, 2 runs (12 atoms, 20 k-points, cell with vacuum): 3.8 min (bands at 13 k-points) and 8.2 min (with a search for the band edges over many further k-points) on 16 vCPUs (AMD EPYC).", "Together these used 25 vCPU-hours."]}}